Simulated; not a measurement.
{"property": "binding of a point defect to a dislocation", "host": "Si", "host_structure": "diamond-cubic", "dislocation": "Frank partial of interstitial type", "burgers_vector": "1/3⟨111⟩, 3.14 Å long", "line": "⟨110⟩", "fault_plane": "{111}", "form": "5/7 ring, with every atom fourfold (rings as seen along the line)", "defect": "Ge in place of Si", "series": ["Substitutes for Si, and its vacancy, at the Frank partial of interstitial type in Si, by defect", "Ge in place of Si at the dislocations of Si, by dislocation", "Substitutional Ge at the Frank partial of interstitial type in diamond-cubic elements, by host"], "definition": "The defect's energy in the perfect crystal less that at its best place found at the core, each over the same cell without it, so that a positive value means attraction. The defect is defined by the atoms added and removed, and may take any shape. The main value has the Fermi level at the middle of each method's own gap, and on each side the charge that HSE06 makes stable there, among those found. The cores' own bands keep their filling.", "cell": "A periodic cell of 624 atoms, 15.4 Å long along the line, has two straight dislocations of opposite sign, joined by a ribbon of extrinsic stacking fault. Each lies 19 Å from the nearest other, and the cell was strained to cancel its mean stress, except along the line. One dislocation takes the defect.", "method": "Plane-wave PAW DFT in our DFT code, at 0 K, with no vibrations or spin–orbit coupling. Every run has a cutoff of 330 eV (the middle of its fade, and below the program's default for many elements) and Gaussian smearing of 0.01 eV. r²SCAN relaxed the structures, at its own lattice. The values in HSE06 and a dielectric-dependent r²SCAN hybrid (8.5% exact exchange, which is 1/ε∞ in r²SCAN) are single points on those. Each supercell's energy follows our DFT code's search for lower electronic states, magnetic ones included. The reference is a perfect supercell of 576 atoms with the same length along the line. Forces are under 0.02 eV/Å, at the k-point (¼, ¼, ¼). Charged cells have Kumagai and Oba's correction, with r²SCAN's static permittivity (a mean of 11.7), and the two cells are aligned by the potential at the atoms farthest from the cores. A charge counts only where our own test finds its carriers bound to the defect, and not spread through the cell or along a core. A carrier that only a hybrid's own relaxation would trap is missed.", "search": "At the core the learned potential PET-MAD made 66 relaxations, from unlike sites and from random leaps. At each charge of the main search another learned potential relaxed 46 starts. DFT relaxed 12 structures: the lowest of those and some sites picked for their strain or bonding, and at other charges its own lowest and some with a bond opened. The perfect crystal was searched likewise, with 3 in DFT.", "known_errors": "This kind of calculation missed its small check against measurements. In Si, r²SCAN binds neutral O 44% and neutral B 90% more strongly than measured, and neutral Au 53% more weakly, though measurements average over sites. A weaker check of sites, mostly against images of nitride alloys, passed with 9 of 10: in eight cases in GaN, AlN and diamond (four from one experiment) r²SCAN puts the solute on the observed side of the core, as its size alone would, and in GaN it picks the dislocation that gathers more Al, but not the one that gathers more Mg. Binding energies in other hosts, and the charge levels, are unchecked. In 15 repeats, a cell with 1.8 times the atoms changed r²SCAN's binding by 0.025 eV (3%) on average, and by up to 0.08 eV (20%) for a charged dopant in GaAs. In 5, a longer line changed it by 0.016 eV (1%) on average. In 29 random cases, two searches from different seeds, one twice as wide and neither with exchanges of atoms, gave main values within 0.05 eV in 25. For a vacancy and an interstitial in SiC they differed by 0.6 and 0.7 eV (19 and 66%). In 6 cases the energy at some charge differed by over 0.1 eV, so the other charges and the levels are less sure. On 67 bindings in 14 semiconductors, r²SCAN in VASP differed by 0.024 eV (2%) on average, and at most by 0.18 eV (43%), for Cu in InP. That leaves out five in which VASP ended in another spin state, and those in which it gave no value. In 58 tests of r²SCAN, PBEsol and RPBE on small cells, these settings gave forces within 0.5% of those at 600 eV with the default cores.", "charge": {"at_the_core": 0, "in_the_perfect_crystal": 0}, "binding_energy_eV": {"r²SCAN": 0.13, "HSE06": 0.14, "dielectric-dependent r²SCAN hybrid": 0.13}, "agreement": "All find attraction. They span 0.01 eV, or 8% of their mean size.", "by_charge": {"+2": {"r²SCAN at the core": "leaves holes in a band", "r²SCAN in the perfect crystal": "leaves holes in a band"}, "0": {"r²SCAN at the core": "4 Si at 2.42–2.58 Å, 0.0 μB", "r²SCAN in the perfect crystal": "4 Si at 2.39 Å, 0.0 μB", "binding_eV": {"r²SCAN": 0.13, "HSE06": 0.14}}, "−2": {"r²SCAN at the core": "leaves electrons in a band", "r²SCAN in the perfect crystal": "leaves electrons in a band"}}, "charge_levels": {"about": "Transitions between the charges that count, in eV above the perfect crystal's valence edge, so with no shallow, hydrogen-like ones. HSE06 has only the charges that r²SCAN makes stable in or near its gap, at the core or in the crystal. The core's are given only within the window in which the clean core stays neutral, as judged by the clean array's bands and by opening a bond to trap two carriers.", "r²SCAN": {"crystal's_gap": 0.77, "in_the_perfect_crystal": "none found", "window": [0.16, 0.42], "at_the_core": "none found", "binding_eV_with_the_Fermi_level_at_the_window's_ends": [0.13, 0.13]}, "HSE06": {"crystal's_gap": 1.15, "in_the_perfect_crystal": "none found", "window": [0.19, 0.8], "at_the_core": "none found", "binding_eV_with_the_Fermi_level_at_the_window's_ends": [0.14, 0.14]}}, "by_place": {"about": "r²SCAN's binding at each unlike place that it relaxed, with the charge 0 there and in the perfect crystal.", "columns": ["x from the core's middle (Å)", "y", "the clean site's volume (% over the crystal's)", "nearest atoms", "binding (eV)"], "rows": [[-2.8, 2.4, 10.2, "4 Si at 2.42–2.58 Å", 0.13], [-3.0, -0.1, 4.7, "4 Si at 2.40–2.58 Å", 0.1], [-1.8, -3.6, 7.2, "4 Si at 2.41–2.50 Å", 0.08], [0.1, -0.4, -2.9, "4 Si at 2.36–2.45 Å", 0.0], [8.1, 10.1, 0.0, "4 Si at 2.38–2.40 Å", 0.0, "between the dislocations"], [3.0, 0.7, -11.9, "4 Si at 2.30–2.35 Å", -0.14]]}, "structures_in_r²SCAN": {"about": "Of the main states. Atoms are given in Å from the guest, with z along the line, and at the core y normal to {111}. The crystal's nearest neighbours are 2.36 Å apart. A Löwdin charge depends on its basis, and suits only a comparison of the two places.", "clean_core": {"period_ang": 3.85, "in_7.70_ang_of_line": {"rings_of_3_4_5_or_7_atoms": {"5": 4, "7": 6}, "atoms_without_their_four_usual_neighbours": {}}, "shortest_and_longest_bonds_ang": {"Si–Si": [2.26, 2.54]}, "least_and_greatest_bond_angle_deg": [86, 133]}, "at_the_core": {"ang_from_the_core's_middle": 3.7, "side": "away from the extra half-plane (stretched)", "clean_site's_Voronoi_volume_percent_over_the_crystal's": 10.2, "clean_site's_neighbours": {"Si": 4}, "electron's_potential_energy_at_the_clean_site_over_the_far_atoms'_eV": -0.41, "nearest_atoms": "4 Si at 2.42–2.58 Å", "ang_off_its_site": 0.01, "host_atoms_that_moved_over_0.3_bonds": 0, "Lowdin_charge_e": -0.08, "moment_added_to_the_cell_muB": 0.0, "atoms": ["Ge 0.00 0.00 0.00", "Si -1.19 0.80 1.94", "Si -1.19 0.81 -1.96", "Si 2.10 1.37 -0.19", "Si -0.12 -2.56 0.31", "Si 3.30 0.84 1.72", "Si -0.01 0.01 -3.86", "Si -0.01 0.01 3.86", "Si -1.19 3.24 1.85", "Si -3.44 -0.06 -1.92", "Si -3.44 -0.07 1.94", "Si 0.92 -3.53 -1.55", "Si -1.19 3.24 -2.00", "Si 3.49 -1.46 1.35", "Si 3.30 0.84 -2.14", "Si -2.39 -3.29 0.16", "Si 2.96 -2.73 -0.64"]}, "in_the_perfect_crystal": {"nearest_atoms": "4 Si at 2.39 Å", "ang_off_its_site": 0.0, "host_atoms_that_moved_over_0.3_bonds": 0, "Lowdin_charge_e": -0.08, "moment_added_to_the_cell_muB": 0.0, "relaxation_volume_from_the_cell's_pressure_ang3": 2.2, "atoms": ["Ge 0.00 0.00 0.00", "Si 1.13 -0.80 1.95", "Si 1.13 -0.80 -1.95", "Si 0.00 2.39 0.00", "Si -2.26 -0.80 0.00", "Si 0.00 0.00 3.86", "Si 0.00 0.00 -3.86", "Si -3.34 0.00 -1.93", "Si -3.34 0.00 1.93", "Si 1.11 -3.15 1.93", "Si 1.11 -3.15 -1.93", "Si 3.34 0.00 1.93", "Si 3.34 0.00 -1.93", "Si 2.23 3.15 0.00", "Si -1.11 3.15 -1.93", "Si -2.23 -3.15 0.00", "Si -1.11 3.15 1.93"]}}, "run_times": ["r²SCAN relaxation of the host alone in the dipole's cell, with a search for lower electronic states, in our DFT code (624 atoms): 403 s on 32 vCPUs (AMD EPYC).", "a search of a defect's sites and shapes, with the learned potential PET-MAD, 2 runs (576 to 624 atoms): 204 to 361 s each on 16 vCPUs (AMD EPYC).", "r²SCAN relaxation of the defect in the dipole's cell, with a search for lower electronic states, in our DFT code, 12 runs (624 atoms): 544 to 1,027 s each on 32 vCPUs (AMD EPYC, Intel Xeon).", "relaxations with a learned potential, and not DFT, 6 runs (576 to 624 atoms): 3 to 9 s each on one shared H100.", "HSE06 single point of the defect in the dipole's cell, with a search for lower electronic states, in our DFT code (624 atoms): 54 s on one H200.", "HSE06 single point of the host alone in the dipole's cell, with a search for lower electronic states, in our DFT code (624 atoms): 51 s on one H200.", "r²SCAN relaxation of carriers that the clean core traps, in the dipole's cell, with a search for lower electronic states, in our DFT code, 2 runs (624 atoms): 420 to 443 s each on 32 vCPUs (AMD EPYC).", "dielectric-dependent r²SCAN hybrid single point of the defect in the dipole's cell, with a search for lower electronic states, in our DFT code (624 atoms): 66 s on one H200.", "dielectric-dependent r²SCAN hybrid single point of the host alone in the dipole's cell, with a search for lower electronic states, in our DFT code (624 atoms): 70 s on one H100.", "r²SCAN relaxation of the host alone in the perfect supercell, with a search for lower electronic states, in our DFT code (576 atoms): 321 s on 32 vCPUs (AMD EPYC).", "r²SCAN relaxation of the defect in the perfect supercell, with a search for lower electronic states, in our DFT code, 3 runs (576 atoms): 422 to 537 s each on 32 vCPUs (AMD EPYC).", "HSE06 single point of the defect in the perfect supercell, with a search for lower electronic states, in our DFT code (576 atoms): 42 s on one H200.", "HSE06 single point of the host alone in the perfect supercell, with a search for lower electronic states, in our DFT code (576 atoms): 47 s on one H100.", "dielectric-dependent r²SCAN hybrid single point of the defect in the perfect supercell, with a search for lower electronic states, in our DFT code (576 atoms): 61 s on one H200.", "dielectric-dependent r²SCAN hybrid single point of the host alone in the perfect supercell, with a search for lower electronic states, in our DFT code (576 atoms): 56 s on one H200."]}